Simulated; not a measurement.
{"formula": "AlAs", "space_group": "F-43m", "property": "a dopant's or impurity's charge states, levels and formation energy", "of": {"defect": "P on Al's site"}, "series": ["Guests on Al's site in AlAs (F-43m)", "P on Al's site in different crystals"], "results": {"r²SCAN": {"method": {"name": "r²SCAN supercell at one k-point, searched from several starting structures in PBEsol, corrected for its size, and set against HSE06's band edges, with the energies of the states that are stable or nearly so from a larger supercell of 128 atoms", "program": "VASP 6.6.1 for the supercells and the alignment of the band edges, and our DFT code for the host's permittivities, gap in HSE06 and competing phases, with our own scripts for the search, the relaxations and the size correction", "known_error": "As it's run here, against 16 measured levels of s and p elements on a site (12 in Si or Ge), this method was 0.09 eV off on average, or 7% of the gap (34% at worst), where guessing mid-gap is 31% off. That passed our mark. It gave no value for 2 more. The tests of the method as it's run here weren't blind: the calculation, and our rules for which values count, were refined after results on those cases had been seen, though nothing was fitted to them. Formation energies were checked only for 8 interstitial 3d metals in Si, and were 0.43 eV (16%) from measured ones on average, and mostly too low.", "formation_energies": "They are VASP's, all shifted by under 0.01 eV, which is our DFT code's difference from it on single points at a charge of +1, each with its own elements. That is because VASP's PAW files here are lighter."}, "values": {"host_band_gap_in_HSE06_eV": 2.09, "stable_charges": [2, 1, 0, -1], "transition_levels": [{"charges": "+2/+1", "above_valence_band_eV": 0.76, "below_conduction_band_eV": 1.33}, {"charges": "+1/0", "above_valence_band_eV": 1.23, "below_conduction_band_eV": 0.86}, {"charges": "0/-1", "above_valence_band_eV": 1.96, "below_conduction_band_eV": 0.12}], "formation_energy_with_fermi_level_at_valence_band_top_eV": {"+2": 0.16, "+1": 0.92, "0": 2.15, "-1": 4.11, "-2": 6.58}, "formation_energy_with_fermi_level_in_mid_gap_eV": 1.97, "growth_for_these_energies": {"favours_the_defect": "most", "chemical_potentials_from_elements_at_0_K_eV": {"P": -0.24, "Al": -1.25}, "in_equilibrium_with": ["elemental As", "solid AlP from the Materials Project"]}, "unpaired_electrons": {"+2": 0, "+1": 1, "0": 0, "-1": 1}, "capture_of_a_carrier": {"charge_before": 0, "captures": "hole", "zero_phonon_line_eV": 1.23, "relaxation_energy_eV": 0.2, "mean_phonon_energy_meV": 35, "huang_rhys_factor": 5.7, "classical_barrier_to_nonradiative_capture_eV": 1.28, "emission_peak_if_radiative_eV": 1.02, "emission_width_at_300_K_eV": 0.26}}, "bader_charges": {"method": "Bader's partition of r²SCAN's density in our DFT code, on VASP's structures and spins, in units of e. They are usually much smaller than formal charges.", "by_the_cell's_charge": {"+2": {"guest": -0.09, "atom_that_it_replaces": 2.11, "nearest_neighbours": [{"element": "As", "count": 4, "mean_charge": -1.24, "in_the_perfect_crystal": -2.11}]}, "+1": {"guest": -0.02, "atom_that_it_replaces": 2.11, "nearest_neighbours": [{"element": "As", "count": 4, "mean_charge": -1.41, "in_the_perfect_crystal": -2.11}]}, "0": {"guest": 0.03, "atom_that_it_replaces": 2.11, "nearest_neighbours": [{"element": "As", "count": 4, "mean_charge": -1.57, "in_the_perfect_crystal": -2.11}]}, "−1": {"guest": -0.19, "atom_that_it_replaces": 2.11, "nearest_neighbours": [{"element": "As", "count": 3, "mean_charge": -1.58, "in_the_perfect_crystal": -2.11}]}}}, "second_code": {"method": "Our DFT code repeated the stable states in r²SCAN as single points on VASP's structures and spins, with its own PAW files and its own energies of the elements. It then searched each for a lower electronic state, with the spin free and the atoms held. The structures, the band edges, any change in a larger supercell and any hydrogen-like estimate are taken from the first calculation, so those aren't checked.", "levels_above_valence_band": {"(+2/+1)": {"VASP_eV": 0.76, "dft_eV": 0.77, "difference_as_percent_of_the_gap": 0.6}, "(+1/0)": {"VASP_eV": 1.23, "dft_eV": 1.23, "difference_as_percent_of_the_gap": 0.3}, "(0/−1)": {"VASP_eV": 1.96, "dft_eV": 1.97, "difference_as_percent_of_the_gap": 0.1}}, "formation_energy_from_the_elements_in_mid_gap": {"VASP_eV": 2.98, "dft_eV": 2.97, "difference_as_percent": 0.0}, "search_by_charge": {"+2": "It found no state more than 0.05 eV lower.", "+1": "It found no state more than 0.05 eV lower.", "0": "It found no state more than 0.05 eV lower.", "−1": "It found no state more than 0.05 eV lower."}}, "g0w0": {"method": "Our DFT code ran G₀W₀ from r²SCAN, without spin–orbit coupling, on the host's own cell, with a k-mesh of 4×4×4, and on the defect's closed shells, with the supercell's 54 sites and one k-point. A closed shell's quasiparticle gives the level with the atoms held, and our own code corrects that for the cell's size, taking its charge as a point. VASP's energy of the relaxation that follows is added where an electron leaves, and subtracted where one arrives. A level that takes several electrons at once is the mean of its steps. These levels weren't converged in the cell's size or checked against measurements, and a d or f level can depend strongly on the functional from which G₀W₀ starts.", "host's_gap_eV": 2.4, "levels": {"(+2/+1)": {"r²SCAN's_level_as_percent_of_HSE06's_gap": 36, "G₀W₀'s_level_above_its_valence_band_eV": 0.93, "as_percent_of_its_gap": 39, "steps": [{"from_charge": 2, "to_charge": 1, "G₀W₀'s_level_with_the_atoms_held_eV": 1.06, "r²SCAN's_relaxation_energy_eV": 0.26, "change_in_a_larger_supercell_eV": 0.13}]}, "(+1/0)": {"r²SCAN's_level_as_percent_of_HSE06's_gap": 59, "G₀W₀'s_level_above_its_valence_band_eV": 1.38, "as_percent_of_its_gap": 57, "steps": [{"from_charge": 0, "to_charge": 1, "G₀W₀'s_level_with_the_atoms_held_eV": 1.09, "r²SCAN's_relaxation_energy_eV": 0.2, "change_in_a_larger_supercell_eV": 0.08}]}, "(0/−1)": {"r²SCAN's_level_as_percent_of_HSE06's_gap": 94, "G₀W₀'s_level_above_its_valence_band_eV": 2.17, "as_percent_of_its_gap": 90, "steps": [{"from_charge": 0, "to_charge": -1, "G₀W₀'s_level_with_the_atoms_held_eV": 2.77, "r²SCAN's_relaxation_energy_eV": 0.56, "change_in_a_larger_supercell_eV": -0.05}]}}}}, "HSE06": {"method": {"name": "HSE06 supercell at one k-point, with the atoms relaxed from where r²SCAN left them after a search in PBEsol, and corrected for its size, with r²SCAN's changes of energy in a larger supercell of 128 atoms", "program": "Our DFT code, after the semilocal runs in VASP 6.6.1, with our own scripts for the search, the relaxations and the size correction", "known_error": "As it's run here, against 18 measured levels of s and p elements on a site (13 in Si or Ge), this method was 0.08 eV off on average, or 9% of the gap (36% at worst), and mostly too high, where guessing mid-gap is 32% off. That passed our mark. The tests of the method as it's run here weren't blind: the calculation, and our rules for which values count, were refined after results on those cases had been seen, though nothing was fitted to them."}, "values": {"host_band_gap_eV": 2.09, "stable_charges": [2, 1, 0, -1], "transition_levels": [{"charges": "+2/+1", "above_valence_band_eV": 0.83, "below_conduction_band_eV": 1.25}, {"charges": "+1/0", "above_valence_band_eV": 1.24, "below_conduction_band_eV": 0.85}, {"charges": "0/-1", "above_valence_band_eV": 1.95, "below_conduction_band_eV": 0.14}], "capture_of_a_carrier": {"charge_before": 0, "captures": "hole", "zero_phonon_line_eV": 1.24, "relaxation_energy_eV": 0.23, "mean_phonon_energy_meV": 36, "huang_rhys_factor": 6.2, "classical_barrier_to_nonradiative_capture_eV": 1.13, "emission_peak_if_radiative_eV": 1.01, "emission_width_at_300_K_eV": 0.27}}}, "DD-RSH-CAM": {"method": {"name": "DD-RSH-CAM supercell at one k-point, with the atoms relaxed from where r²SCAN left them after a search in PBEsol, and corrected for its size, with r²SCAN's changes of energy in a larger supercell of 128 atoms", "program": "Our DFT code, after the semilocal runs in VASP 6.6.1, with our own scripts for the search, the relaxations and the size correction", "known_error": "As it's run here, against 16 measured levels of s and p elements on a site (13 in Si or Ge), this method was 0.10 eV off on average, or 10% of the gap (42% at worst), and mostly too high, where guessing mid-gap is 31% off. That passed our mark. It gave no value for 2 more. The tests of the method as it's run here weren't blind: the calculation, and our rules for which values count, were refined after results on those cases had been seen, though nothing was fitted to them."}, "values": {"host_band_gap_eV": 2.23, "stable_charges": [2, 1, 0, -1], "transition_levels": [{"charges": "+2/+1", "above_valence_band_eV": 0.9, "below_conduction_band_eV": 1.33}, {"charges": "+1/0", "above_valence_band_eV": 1.31, "below_conduction_band_eV": 0.92}, {"charges": "0/-1", "above_valence_band_eV": 2.06, "below_conduction_band_eV": 0.18}], "capture_of_a_carrier": {"charge_before": 0, "captures": "hole", "zero_phonon_line_eV": 1.31, "relaxation_energy_eV": 0.22, "mean_phonon_energy_meV": 37, "huang_rhys_factor": 6.1, "classical_barrier_to_nonradiative_capture_eV": 1.32, "emission_peak_if_radiative_eV": 1.09, "emission_width_at_300_K_eV": 0.27}}}}, "formation_energy_from_the_elements_in_mid_gap": {"about": "The guest comes from its element at 0 K, and any atom that it replaces returns to its own, so no compound limits their chemical potentials. The Fermi level is in the middle of HSE06's gap, and each method has its own lowest charge there. The elements have r²SCAN's structures and magnetic orders in each method, but for weak moments and moves worth under 0.05 eV, and any change that r²SCAN found in a larger supercell is added in each. Unless it's noted otherwise, the r²SCAN and rev-vdW-DF2 values are VASP's, shifted by our DFT code's difference from it on single points in r²SCAN. The HSE06 value comes from the same code and supercells as its levels, with no dispersion forces. The rev-vdW-DF2 value comes from single points in VASP on r²SCAN's structures and spins, at each charge within 0.5 eV of the lowest in r²SCAN. HSE06's and rev-vdW-DF2's formation energies haven't been checked against measurements.", "r²SCAN": {"program": "VASP, shifted towards our DFT code", "charge": 1, "energy_eV": 2.97}, "HSE06": {"program": "our DFT code", "charge": 1, "energy_eV": 3.0, "by_charge_with_fermi_level_at_valence_band_top_eV": {"+2": 1.12, "+1": 1.96, "0": 3.2, "−1": 5.14}}, "rev-vdW-DF2": {"program": "VASP, shifted towards our DFT code", "charge": 1, "energy_eV": 2.64}, "agreement": {"on_the_sign": "they agree", "spread_eV": 0.36, "spread_as_percent_of_the_mean_size": 13}}, "explaining_quantities": {"about": "These are for the first supercell, and the charges that came out stable, except those whose energy is only an estimate. Each functional relaxes from the last one's structure, and stops once it's predicted to gain under 8 meV more (16 in r²SCAN, after its first step), so distances may be a few hundredths of an Å off its own minimum, or still the last one's. One k-point can split bonds that should be equal, by as much as 6% for a soft centre in a narrow gap, and so a splitting of that size doesn't show a real distortion. A guest's move off its site may be false too. Orbitals are Kohn–Sham ones at the supercell's one k-point, which misses the band edges, and count from that functional's own valence-band top with no correction for the cell's charge, so they aren't transition levels. The nearest atoms needn't all be bonded.", "host_band_edges_on_r²SCAN's_structure_with_the_mean_potentials_aligned": {"r²SCAN": {"valence_band_top_eV": 0.0, "conduction_band_bottom_eV": 1.81}, "HSE06": {"valence_band_top_eV": -0.24, "conduction_band_bottom_eV": 1.85}}, "host_static_permittivity_in_r²SCAN_principal_values": [10.2, 10.2, 10.2], "r²SCAN": {"moments_and_shares": "within VASP's atomic spheres", "nearest_atoms_of_the_replaced_atom_Å": {"As": [2.46, 2.46, 2.46, 2.46]}, "by_charge": {"+2": {"no_atom_moved_in_this_functional": true, "nearest_atoms_Å": {"As": [2.4, 2.4, 2.4, 2.4]}, "guest_off_its_site_Å": 0.02, "largest_move_of_a_host_atom_Å": 0.07, "the_cell's_moment_μB": 0, "highest_filled_orbital": {"eV": -0.17, "percent_on_the_guest": 0}, "lowest_empty_orbital": {"eV": 0.98, "percent_on_the_guest": 25}}, "+1": {"no_atom_moved_in_this_functional": true, "nearest_atoms_Å": {"As": [2.42, 2.43, 2.48, 2.48]}, "guest_off_its_site_Å": 0.03, "largest_move_of_a_host_atom_Å": 0.07, "the_cell's_moment_μB": 1, "moment_on_the_guest_μB": 0.12, "highest_filled_orbital": {"eV": 0.74, "percent_on_the_guest": 25}, "lowest_empty_orbital": {"eV": 1.19, "percent_on_the_guest": 25}}, "0": {"nearest_atoms_Å": {"As": [2.45, 2.46, 2.57, 2.57]}, "largest_move_of_a_host_atom_Å": 0.2, "the_cell's_moment_μB": 0, "highest_filled_orbital": {"eV": 0.96, "percent_on_the_guest": 23}, "lowest_empty_orbital": {"eV": 2.16, "percent_on_the_guest": 25}}, "-1": {"nearest_atoms_Å": {"As": [2.41, 2.45, 2.46], "Al": [3.17]}, "guest_off_its_site_Å": 1.13, "largest_move_of_a_host_atom_Å": 0.25, "the_cell's_moment_μB": 1, "moment_on_the_guest_μB": 0.22, "highest_filled_orbital": {"eV": 1.24, "percent_on_the_guest": 35}, "lowest_empty_orbital": {"eV": 1.96, "percent_on_the_guest": 40}}}}, "HSE06": {"moments_and_shares": "Hirshfeld's and Voronoi's, in our DFT code", "nearest_atoms_of_the_replaced_atom_Å": {"As": [2.46, 2.46, 2.46, 2.46]}, "by_charge": {"+2": {"nearest_atoms_Å": {"As": [2.39, 2.39, 2.39, 2.39]}, "guest_off_its_site_Å": 0.02, "largest_move_of_a_host_atom_Å": 0.08, "the_cell's_moment_μB": 0, "highest_filled_orbital": {"eV": -0.23, "percent_on_the_guest": 0}, "lowest_empty_orbital": {"eV": 1.46, "percent_on_the_guest": 15}}, "+1": {"nearest_atoms_Å": {"As": [2.41, 2.42, 2.48, 2.48]}, "guest_off_its_site_Å": 0.03, "largest_move_of_a_host_atom_Å": 0.08, "the_cell's_moment_μB": 1, "moment_on_the_guest_μB": 0.14, "highest_filled_orbital": {"eV": 0.82, "percent_on_the_guest": 16}, "lowest_empty_orbital": {"eV": 1.59, "percent_on_the_guest": 15}}, "0": {"nearest_atoms_Å": {"As": [2.43, 2.44, 2.55, 2.55]}, "largest_move_of_a_host_atom_Å": 0.19, "the_cell's_moment_μB": 0, "highest_filled_orbital": {"eV": 1.0, "percent_on_the_guest": 15}, "lowest_empty_orbital": {"eV": 2.5, "percent_on_the_guest": 14}}, "-1": {"nearest_atoms_Å": {"As": [2.4, 2.43, 2.45], "Al": [3.15]}, "guest_off_its_site_Å": 1.15, "largest_move_of_a_host_atom_Å": 0.3, "the_cell's_moment_μB": 1, "moment_on_the_guest_μB": 0.33, "highest_filled_orbital": {"eV": 1.28, "percent_on_the_guest": 25}, "lowest_empty_orbital": {"eV": 2.28, "percent_on_the_guest": 27}}}}, "DD-RSH-CAM": {"moments_and_shares": "Hirshfeld's and Voronoi's, in our DFT code", "nearest_atoms_of_the_replaced_atom_Å": {"As": [2.46, 2.46, 2.46, 2.46]}, "by_charge": {"+2": {"nearest_atoms_Å": {"As": [2.38, 2.38, 2.39, 2.39]}, "guest_off_its_site_Å": 0.02, "largest_move_of_a_host_atom_Å": 0.09, "the_cell's_moment_μB": 0, "highest_filled_orbital": {"eV": -0.23, "percent_on_the_guest": 0}, "lowest_empty_orbital": {"eV": 1.6, "percent_on_the_guest": 14}}, "+1": {"nearest_atoms_Å": {"As": [2.41, 2.41, 2.47, 2.48]}, "guest_off_its_site_Å": 0.03, "largest_move_of_a_host_atom_Å": 0.08, "the_cell's_moment_μB": 1, "moment_on_the_guest_μB": 0.14, "highest_filled_orbital": {"eV": 0.8, "percent_on_the_guest": 15}, "lowest_empty_orbital": {"eV": 1.74, "percent_on_the_guest": 14}}, "0": {"nearest_atoms_Å": {"As": [2.43, 2.44, 2.54, 2.55]}, "largest_move_of_a_host_atom_Å": 0.18, "the_cell's_moment_μB": 0, "highest_filled_orbital": {"eV": 0.99, "percent_on_the_guest": 15}, "lowest_empty_orbital": {"eV": 2.65, "percent_on_the_guest": 14}}, "-1": {"nearest_atoms_Å": {"As": [2.39, 2.43, 2.44], "Al": [3.15]}, "guest_off_its_site_Å": 1.15, "largest_move_of_a_host_atom_Å": 0.31, "the_cell's_moment_μB": 1, "moment_on_the_guest_μB": 0.33, "highest_filled_orbital": {"eV": 1.26, "percent_on_the_guest": 24}, "lowest_empty_orbital": {"eV": 2.45, "percent_on_the_guest": 27}}}}}, "structure": {"host": {"relaxed_in": "r²SCAN", "relaxed_by": "our DFT code", "cell": {"a": 5.679}, "sites": [["Al", "4a", 0, 0, 0], ["As", "4c", 0.25, 0.25, 0.25]], "starting_structure": "a measured one from the Crystallography Open Database"}, "defect_in_r²SCAN": {"supercell_vectors_Å": [[-8.518, 0.0, 8.518], [0.0, 8.518, 8.518], [-8.518, 8.518, 0.0]], "the_16_nearest_atoms_from_the_guest_by_charge_Å": {"+2": [["As", 1.38, -1.4, -1.37], ["As", -1.37, -1.4, 1.38], ["As", 1.4, 1.37, 1.39], ["As", -1.39, 1.37, -1.39], ["Al", -2.84, 0.04, 2.85], ["Al", 2.85, 0.04, -2.85], ["Al", 2.86, 2.84, -0.05], ["Al", -2.86, 2.85, 0.06], ["Al", -0.05, 2.84, 2.86], ["Al", 0.06, 2.84, -2.86], ["Al", -2.85, -2.87, -0.07], ["Al", -0.07, -2.87, -2.85], ["Al", 2.85, -2.87, 0.07], ["Al", -2.86, -0.08, -2.86], ["Al", 2.86, -0.08, 2.87], ["Al", 0.07, -2.87, 2.86]], "+1": [["As", -1.39, 1.42, -1.38], ["As", 1.38, 1.45, 1.38], ["As", 1.45, -1.37, -1.47], ["As", -1.47, -1.37, 1.45], ["Al", 2.85, -2.82, 0.0], ["Al", 2.83, -0.01, 2.83], ["Al", 0.0, -2.82, 2.85], ["Al", -0.03, -2.82, -2.87], ["Al", -2.87, -2.82, -0.02], ["Al", -2.85, -0.02, -2.85], ["Al", -0.06, 2.88, 2.84], ["Al", 2.84, 2.88, -0.06], ["Al", 0.04, 2.87, -2.85], ["Al", -2.85, 2.87, 0.04], ["Al", -2.88, 0.06, 2.86], ["Al", 2.86, 0.06, -2.88]], "0": [["As", -1.39, 1.47, -1.38], ["As", 1.36, 1.54, 1.35], ["As", 1.51, -1.33, -1.6], ["As", -1.61, -1.33, 1.51], ["Al", -0.09, -2.74, 2.83], ["Al", 2.83, -2.74, -0.08], ["Al", 2.79, 0.08, 2.79], ["Al", 0.0, -2.74, -2.91], ["Al", -2.91, -2.74, 0.0], ["Al", -2.85, 0.05, -2.84], ["Al", -0.07, 2.93, 2.8], ["Al", 2.8, 2.93, -0.07], ["Al", 0.01, 2.91, -2.85], ["Al", -2.85, 2.91, 0.01], ["Al", 2.86, 0.11, -2.94], ["Al", -2.95, 0.11, 2.86]], "-1": [["As", 0.84, 2.1, 0.84], ["As", 0.92, -0.78, -2.13], ["As", -2.14, -0.78, 0.92], ["Al", -0.63, -2.16, 2.24], ["Al", 2.24, -2.16, -0.62], ["Al", 2.25, 0.67, 2.25], ["As", -1.9, 1.99, -1.9], ["As", 0.78, -3.55, 0.79], ["As", 0.79, -0.72, 3.66], ["As", 3.66, -0.73, 0.79], ["Al", -0.62, -2.14, -3.48], ["Al", -3.5, -2.14, -0.61], ["Al", -0.67, 3.51, 2.19], ["Al", 2.19, 3.51, -0.66], ["Al", 2.22, 0.71, -3.52], ["Al", -3.53, 0.71, 2.22]]}}}, "notes": {"on all the methods": ["Charges from +2 to −2 were calculated, in a supercell of 54 atoms whose images lie 12.0 Å apart. There, at one mean-value k-point, away from Γ, VASP relaxed 74 defect structures with PBEsol, and then, with r²SCAN, the best at each charge that the defect held. A relaxation stops, often at its first step in the second functional, once it is predicted to gain under 4 meV more in the first or 8 meV in the second (16 after its first step), and that gain is counted. One that runs out of steps may have up to 50 meV left. The size correction (after Kumagai and Oba) uses a static permittivity of 10.3. Of the structures in PBEsol, 52 began from random distortions, at charges of +2, +1, 0, −1 and −2. Where PBEsol left other forms near the best there, the lowest few were relaxed in r²SCAN too. Last, five in PBEsol began from the best structure of a nearby charge. That stage found no clearly lower state that is counted.", "Only the nearest neighbours are listed, so longer bonds may be left out.", "Every value leaves out spin–orbit coupling, which in r²SCAN narrows the host's gap by 0.09 eV (5%).", "The host was relaxed with its symmetry kept. On a coarser k-mesh that both codes took, VASP's gap with the supercell's PAW files differs from our DFT code's in HSE06 by +0.011 eV (+0.5%), and in DD-RSH-CAM by +0.055 eV (+2.5%). The conduction-band bottom is set by our DFT code's gap, so depths below it from VASP's cells would change by as much against VASP's own.", "DD-RSH-CAM's share of exact exchange comes from the electronic permittivity in r²SCAN, and wasn't made self-consistent. Fitted to the screening in the random-phase approximation on r²SCAN's bands, its inverse range is 1.19 Å⁻¹.", "The search can still miss a lower structure. In 91 settled defects of a random sample, twelve further random starting structures at each charge that they held lowered the least energy at some Fermi level by over 0.1 eV in 11, in r²SCAN's first supercell. The median of those falls was 0.4 eV (17% of the gap), and the largest 1.9 eV. Counting unstable charges too, 27 of 424 states fell by over 0.1 eV. This record's values include no such further random structures.", "To scale any error here, 0.1 eV is 4.8% of this crystal's gap in HSE06. The tests and other runs of ours that the methods' notes cite mostly used earlier builds of the programs."], "on r²SCAN": ["Aligned by the mean electrostatic potential, HSE06's valence-band top lies 0.24 eV below r²SCAN's, and its conduction-band bottom 0.05 eV above r²SCAN's, whose gap is 1.81 eV with the supercell's settings. Unless it is said below, a deep level stays put while those edges move, so its depth changes by that edge's shift.", "With r²SCAN, VASP also relaxed the states that are stable or nearly so in a larger supercell, of 128 atoms whose images lie 16.1 Å apart, and corrected them likewise. That changed their energies by −0.08 eV at +2, +0.06 eV at +1, +0.14 eV at 0 and +0.09 eV at −1. The results include those changes, while the structures and the relaxation that follows a capture are the first cell's. Any other charge takes the change of the nearest one that was repeated. Counting from the valence-band top, the first cell alone gave (+2/+1) at 0.63 eV; (+1/0) at 1.14 eV; (0/−1) at 2.01 eV. A still larger cell might move (+2/+1) by up to as much again, either way.", "At a charge of +2, it has 4 As at 2.40 Å, where Al had 4 As at 2.46 Å. At a charge of +1, with one unpaired electron and 77% of the atoms' spin on one P and three As, it has 4 As at 2.42 to 2.48 Å, where Al had 4 As at 2.46 Å. At a charge of 0, it has 4 As at 2.45 to 2.57 Å, where Al had 4 As at 2.46 Å. At a charge of −1, with one unpaired electron and 47% of the atoms' spin on one P, it has 3 As at 2.41 to 2.46 Å, where Al had 4 As at 2.46 Å (of which 1 As is now 3.34 Å away), and lies 1.1 Å off the site.", "At a charge of 0 the defect can capture a hole from the valence-band top, which frees 1.23 eV. The atoms then move, by 2.4 amu^½ Å in mass-weighted distance, and give 0.20 eV to phonons, so the emission peaks at 1.02 eV. Of that relaxation, 0.04 eV is the correction for the cell's size, mostly for the ions' polarisation beyond it. The motion and its forces are only those within the cell. By the forces that set off that motion, the phonons' mean energy is 35 meV, and so the Huang–Rhys factor is 5.7. That makes the band 0.20 eV wide at half its height in the cold, and 0.26 eV at 300 K. The two states' parabolas cross 1.3 eV up, which is the classical barrier to capture without light. Any error in HSE06's gap passes into these energies. Stiff modes rule the phonons' mean energy, so the Huang–Rhys factor is a lower bound. In our tests of an earlier version of this method in GaN, emission peaks were 0.15 to 0.9 eV too low, or 4 to 26% of its gap.", "The chemical potentials rest on energies at 0 K in r²SCAN, by our DFT code, of the elements, the host and any competing phases, each relaxed within its symmetry and searched for lower magnetic states in small cells. Those phases were picked from lists of known and predicted crystals by earlier calculations and learned potentials' estimates, so one may have been missed. Unmeasured cells that seem to be only the host with a little of the guest weren't counted."], "on HSE06": ["Our DFT code then relaxed the perfect cell and five of the defect's structures in HSE06, on the same lattice. The perfect cell's atoms hardly moved. The valence-band top is the perfect cell's highest level, moved by HSE06's step from its k-point to the true top, and the gap of 2.1 eV is HSE06's by our DFT code.", "At each structure's end our DFT code searched for a lower electronic state, with the net spin free. The atoms were held in that search, so it can miss a state that is lower only once they have moved. For the states that count it found none more than 0.03 eV lower.", "With r²SCAN, VASP also relaxed the states that are stable or nearly so in a larger supercell, of 128 atoms whose images lie 16.1 Å apart, and corrected them likewise. That changed their energies by −0.08 eV at +2, +0.06 eV at +1, +0.14 eV at 0 and +0.09 eV at −1. HSE06 wasn't run in that cell, and its energies at those charges are given the same changes. A still larger cell might move a level by up to as much again, either way. Any other charge takes the change of the nearest one that was repeated.", "As the Fermi level rises through the gap, the defect's charge goes from +2 to +1, then 0, then −1. (+2/+1) lies 0.83 eV above the valence-band top and 1.25 eV below the conduction-band bottom. (+1/0) lies 1.24 eV above the valence-band top and 0.85 eV below the conduction-band bottom. (0/−1) lies 1.95 eV above the valence-band top and 0.14 eV below the conduction-band bottom.", "Counting from the valence-band top, the study from r²SCAN's energies, in the same gap, has (+2/+1) at 0.76 eV; (+1/0) at 1.23 eV; (0/−1) at 1.96 eV.", "At a charge of +2, it has 4 As at 2.39 Å, where Al had 4 As at 2.46 Å. At a charge of +1, with one unpaired electron and 59% of the atoms' spin on three As and one P, it has 4 As at 2.41 to 2.48 Å, where Al had 4 As at 2.46 Å. At a charge of 0, it has 4 As at 2.43 to 2.55 Å, where Al had 4 As at 2.46 Å. At a charge of −1, with one unpaired electron and 33% of the atoms' spin on one P, it has 3 As at 2.40 to 2.45 Å, where Al had 4 As at 2.46 Å (of which 1 As is now 3.31 Å away), and lies 1.2 Å off the site.", "The defect's own relaxation in HSE06 gained 0.01 eV at +2, 0.01 eV at +1, 0.01 eV at 0, 0.02 eV at −1 and 0.01 eV at −2.", "At a charge of 0 the defect can capture a hole from the valence-band top, which frees 1.24 eV. The atoms then move, by 2.2 amu^½ Å in mass-weighted distance, and give 0.23 eV to phonons, so the emission peaks at 1.01 eV. Of that relaxation, 0.04 eV is the correction for the cell's size, mostly for the ions' polarisation beyond it. The motion and its forces are only those within the cell. By the forces that set off that motion, the phonons' mean energy is 36 meV, and so the Huang–Rhys factor is 6.2. That makes the band 0.21 eV wide at half its height in the cold, and 0.27 eV at 300 K. The two states' parabolas cross 1.1 eV up, which is the classical barrier to capture without light. Any error in HSE06's gap passes into these energies. Stiff modes rule the phonons' mean energy, so the Huang–Rhys factor is a lower bound. This hybrid's light, as it's calculated here, wasn't checked against measurement."], "on DD-RSH-CAM": ["Our DFT code then relaxed the perfect cell and five of the defect's structures in DD-RSH-CAM, on the same lattice. The perfect cell's atoms hardly moved. The valence-band top is the perfect cell's highest level, moved by DD-RSH-CAM's step from its k-point to the true top, and the gap of 2.2 eV is DD-RSH-CAM's by our DFT code. DD-RSH-CAM's share of exact exchange falls from 100% at short range to 12% at long range, which is the inverse of the crystal's electronic permittivity, and is half way between at 0.4 Å.", "At each structure's end our DFT code searched for a lower electronic state, with the net spin free. The atoms were held in that search, so it can miss a state that is lower only once they have moved. For the states that count it found none more than 0.03 eV lower.", "With r²SCAN, VASP also relaxed the states that are stable or nearly so in a larger supercell, of 128 atoms whose images lie 16.1 Å apart, and corrected them likewise. That changed their energies by −0.08 eV at +2, +0.06 eV at +1, +0.14 eV at 0 and +0.09 eV at −1. DD-RSH-CAM wasn't run in that cell, and its energies at those charges are given the same changes. A still larger cell might move a level by up to as much again, either way. Any other charge takes the change of the nearest one that was repeated.", "As the Fermi level rises through the gap, the defect's charge goes from +2 to +1, then 0, then −1. (+2/+1) lies 0.90 eV above the valence-band top and 1.33 eV below the conduction-band bottom. (+1/0) lies 1.31 eV above the valence-band top and 0.92 eV below the conduction-band bottom. (0/−1) lies 2.06 eV above the valence-band top and 0.18 eV below the conduction-band bottom.", "Counting from the valence-band top, the study from r²SCAN's energies, in HSE06's gap of 2.1 eV, has (+2/+1) at 0.76 eV; (+1/0) at 1.23 eV; (0/−1) at 1.96 eV. That puts (+2/+1) 1.33 eV, (+1/0) 0.86 eV and (0/−1) 0.12 eV below HSE06's conduction-band bottom.", "At a charge of +2, it has 4 As at 2.39 Å, where Al had 4 As at 2.46 Å. At a charge of +1, with one unpaired electron and 59% of the atoms' spin on three As and one P, it has 4 As at 2.41 to 2.48 Å, where Al had 4 As at 2.46 Å. At a charge of 0, it has 4 As at 2.43 to 2.55 Å, where Al had 4 As at 2.46 Å. At a charge of −1, with one unpaired electron and 33% of the atoms' spin on one P, it has 3 As at 2.39 to 2.44 Å, where Al had 4 As at 2.46 Å (of which 1 As is now 3.30 Å away), and lies 1.1 Å off the site.", "The defect's own relaxation in DD-RSH-CAM gained 0.01 eV at +2, 0.01 eV at +1, 0.01 eV at 0, 0.03 eV at −1 and 0.01 eV at −2.", "At a charge of 0 the defect can capture a hole from the valence-band top, which frees 1.31 eV. The atoms then move, by 2.2 amu^½ Å in mass-weighted distance, and give 0.22 eV to phonons, so the emission peaks at 1.09 eV. Of that relaxation, 0.04 eV is the correction for the cell's size, mostly for the ions' polarisation beyond it. The motion and its forces are only those within the cell. By the forces that set off that motion, the phonons' mean energy is 37 meV, and so the Huang–Rhys factor is 6.1. That makes the band 0.21 eV wide at half its height in the cold, and 0.27 eV at 300 K. The two states' parabolas cross 1.3 eV up, which is the classical barrier to capture without light. Any error in DD-RSH-CAM's gap passes into these energies. Stiff modes rule the phonons' mean energy, so the Huang–Rhys factor is a lower bound. This hybrid's light, as it's calculated here, wasn't checked against measurement."]}, "run_times": ["HSE06 single point, with a search for lower states, in our DFT code, 2 runs (54 atoms): 133 to 271 s each on 8 vCPUs (AMD EPYC, Intel Xeon).", "HSE06 relaxation, with a search for lower states, in our DFT code, 6 runs (54 atoms): 56 to 700 s each on 8 vCPUs (AMD EPYC, Intel Xeon).", "HSE06 band edges of the host in our DFT code (2 atoms): 4 s on 16 vCPUs (AMD EPYC).", "DD-RSH-CAM single point, with a search for lower states, in our DFT code, 2 runs (54 atoms): 137 to 278 s each on 8 vCPUs (AMD EPYC, Intel Xeon).", "DD-RSH-CAM relaxation, with a search for lower states, in our DFT code, 6 runs (54 atoms): 70 to 1,409 s each on 8 vCPUs (AMD EPYC, Intel Xeon).", "DD-RSH-CAM band edges of the host in our DFT code (2 atoms): 8 s on 16 vCPUs (AMD EPYC).", "HSE06 single point of a reference in our DFT code, 2 runs (1 to 4 atoms): 9 to 11 s each on 8 vCPUs (AMD EPYC).", "r²SCAN single point, with a search for lower states, in our DFT code, 5 runs (54 atoms): 31 to 147 s each on 8 vCPUs (AMD EPYC, Intel Xeon).", "r²SCAN single point of a reference in our DFT code, 2 runs (1 to 4 atoms): 2 to 3 s each on 8 vCPUs (AMD EPYC).", "G₀W₀ of the host in our DFT code (2 atoms): 13 s on 16 vCPUs (Intel Xeon).", "G₀W₀ of a doped supercell in our DFT code, 2 runs (54 atoms): 43 to 93 s each on 16 vCPUs (AMD EPYC, Intel Xeon)."]}